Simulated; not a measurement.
{"formula": "PtS2", "space_group": "P-3m1", "property": "point defect", "of": {"defect": "interstitial Li"}, "method": {"name": "r²SCAN+rVV10 supercell at one k-point, searched from several starting structures in PBEsol, corrected for its size, and set against HSE06's band edges", "program": "VASP 6.6.1, with our DFT code for the band edges and the permittivity, and pydefect 0.10.1 for the correction"}, "notes": ["Charges from +1 to −1 were calculated, in a supercell of 54 atoms whose images lie 10.7 Å apart. There, at one mean-value k-point, away from Γ, VASP relaxed eight defect structures with PBEsol, and then, with r²SCAN+rVV10, the best at each charge that the defect held. A relaxation stops, often at its first step in the second functional, once it is predicted to gain under 4 meV more in the first or 8 meV in the second, and that gain is counted. One that runs out of steps may have up to 50 meV left. The size correction (after Kumagai and Oba) uses a static permittivity of 9.8 to 19.3 by axis.", "This method can miss carriers that trap themselves on low-spin Co in its oxides, so it may miss one on Pt here, and a shallow level may in truth be deep.", "Only the nearest neighbours are listed, so longer bonds may be left out."], "caution": "The crystal's structure or ground state is in some doubt; see the notes after the results.", "structure": {"cell": {"a": 3.552, "c": 5.128}, "sites": [["Pt", "1a", 0, 0, 0], ["S", "2d", "1/3", "2/3", 0.2391]], "relaxed_in": "r²SCAN+rVV10", "starting_structure": "a calculated one from the Open Quantum Materials Database"}, "values": {"host_band_gap_eV": 1.22, "stable_charges": [1, 0], "transition_levels": [{"charges": "+1/0", "above_valence_band_eV": 1.2, "below_conduction_band_eV": 0.02, "kind": "shallow donor"}], "formation_energy_with_fermi_level_at_valence_band_top_eV": {"+1": -0.06, "0": 1.14}, "formation_energy_with_fermi_level_in_mid_gap_eV": 0.55, "growth_for_these_energies": {"favours_the_defect": "most", "chemical_potentials_from_elements_at_0_K_eV": {"Li": -2.12}, "in_equilibrium_with": ["solid PtS from the Materials Project", "solid Li₂S from the Materials Project"]}}, "ground_state": {"method": "r²SCAN+rVV10", "program": "our DFT code", "energy_above_hull_meV_per_atom": 0, "magnetic_order": "none"}, "notes_on_the_results": {"notes": ["Aligned by the mean electrostatic potential, HSE06's valence-band top lies 0.21 eV below r²SCAN+rVV10's, and its conduction-band bottom 0.23 eV above r²SCAN+rVV10's, whose gap is 0.78 eV with the supercell's settings. These values leave out spin–orbit coupling, which widens the ground state's gap by 0.05 eV. Unless it is said below, a deep level stays put while those edges move, so its depth changes by that edge's shift.", "The level (+1/0) is shallow: no deeper state of its electron was found by a search that began in PBEsol, and a hydrogen-like model with a calculated band mass of 0.33 free-electron masses binds it by roughly 0.019 eV.", "At a charge of +1, it has 6 S at 2.50 Å and 2 Pt at 2.67 Å.", "From its element at 0 K, whatever else that would form, it costs 2.12 eV less.", "With the Fermi level less than 0.06 eV above the valence-band top its energy is below zero, so it would form until it had pushed the Fermi level back.", "The remaining notes are on the crystal's structure and ground state.", "The crystal's relaxation began in space group C2/m with 3 atoms in the primitive cell, and ended within 0.03 Å of the higher symmetry of space group P-3m1.", "At its size, the gap in r²SCAN+rVV10 is typically 20 to 40% too narrow, by our tests, and can be under half the real one."], "on_the_method": {"known_error": "This sort of defect wasn't checked systematically, but donors' levels deeper than 0.1 eV were 0.4 eV from measured ones on average, and anion vacancies' 0.6 eV; formation energies were 0.5 eV off for Schottky and Frenkel pairs, nearly all in halides, and a like calculation of neutral oxygen vacancies was 0.8 eV off."}}, "run_times": {"this_property": ["Our DFT code, r²SCAN single point, 2 runs (3 atoms): 4 s (240 k-points) and 8 s (864 k-points) on 4 vCPUs.", "Our DFT code, r²SCAN single point with band energies, 3 runs (3 atoms, 450 k-points): from 4 s (bands at 47 k-points) to 7 s (bands at 232 k-points) on 4 vCPUs, summing to 15 s.", "Our DFT code, HSE06 single point with band energies (3 atoms, 288 k-points, bands at 3 k-points): 12 s on 16 vCPUs (AMD EPYC).", "Our DFT code, HSE06 single point (3 atoms, 288 k-points): 9 s on 16 vCPUs (Intel Xeon).", "Our DFT code, r²SCAN single point with band energies (3 atoms, 384 k-points, bands at 4 k-points): 4 s on 4 vCPUs (Intel Xeon).", "Our DFT code, r²SCAN DFPT Γ-point phonons, permittivity and Born charges with their ground state (3 atoms, 450 k-points, 1,323-point k-mesh for the density and further k-points of its own for the field's response): 48 s on 4 vCPUs (Intel Xeon).", "pydefect, finite-size charge corrections, 8 runs: 2 to 3 s each on 4 vCPUs (Intel Xeon), summing to 17 s.", "Its runs, timed or not, include those on the perfect crystal, and any on an element, but not those behind its hull of competing phases."]}}